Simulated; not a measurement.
{"formula": "MnWO4", "space_group": "P2/c", "property": "how the gap and the moments change with volume and pressure", "method": {"name": "a calculation under pressure, starting from the crystal as relaxed in r²SCAN+D3", "program": "our DFT code", "run_in": "r²SCAN+D3", "as_run": ["Our DFT code calculated the response to pressure, in r²SCAN+D3."], "in_general": "The crystal is held at 2% less and more volume, or 1% if its gap is narrow, with its shape and atoms relaxed, in the ground state's own method and magnetic order. The gap is that method's own, and not a hybrid's. No slope counts where the two sides differ widely, as when another band edge or spin state takes over. Our DFT code or VASP gives each cell's forces, stress, moments and levels. Our DFT code relaxes the atoms, and our own scripts do so for VASP, whose stress they correct for its cutoff. They also choose the cells and take differences."}, "notes": ["Our DFT code calculated the response to pressure, in r²SCAN+D3."], "caution": "Some of these results are doubtful; see the notes after them.", "structure": {"cell": {"a": 4.759, "b": 5.723, "c": 4.971, "beta": 91.01}, "sites": [["Mn", "2e", 0, 0.1795, 0.25], ["W", "2f", 0.5, 0.6805, 0.25], ["O", "4g", 0.2456, 0.124, 0.6019], ["O", "4g", 0.286, 0.3956, 0.0592]], "relaxed_in": "r²SCAN+D3", "starting_structure": "a measured one from the Crystallography Open Database"}, "values": {"gap's_slope_with_the_logarithm_of_the_volume_in_eV": 4.46, "gap's_slope_with_pressure_in_meV_per_GPa": -31.4, "least_direct_gap's_slope_with_the_logarithm_of_the_volume_in_eV": 5.01, "growth_of_the_moments_for_1%_more_volume_in_%": 0.19, "bulk_modulus_under_hydrostatic_pressure_in_GPa": 142}, "notes_on_the_results": {"notes": ["Under pressure: with 2% less and more volume (steps of 0.02 in ln V), and the shape and atoms relaxed, in the same magnetic order, the pressure changes by +3.00 and −2.69 GPa, which is a bulk modulus of 142 GPa. Each 1% of volume changes a by 0.36%, b by 0.43% and c by 0.21%.", "The r²SCAN+D3 gap changes by −86 meV when squeezed and by +92 meV when stretched, so dE/d ln V is 4.46 eV and dE/dP is −31.4 meV per GPa.", "The least direct gap changes by −98 meV when squeezed and by +102 meV when stretched, so its dE/d ln V is 5.01 eV and its dE/dP is −35.2 meV per GPa.", "The integral of the spin density's size, which is 0.80 μB per atom, changes by −0.40% when squeezed and by +0.37% when stretched, so d ln m/d ln V is 0.19."], "on_the_method": {"caveats": ["D3's coefficients change steeply with this crystal's size, which may have given it a false cell, energy, modulus or magnetic order."]}}, "run_times": {"this_calculation": ["Our DFT code, r²SCAN+D3 relaxation in a fixed cell, 7 runs (24 atoms, 144 k-points, spin-polarised): from 33 s (1 step) to 2.1 min (5 steps) on 16 vCPUs (Intel Xeon), summing to 11 min.", "Our DFT code, r²SCAN+D3 single point with band energies, 3 runs (24 atoms, 144 k-points, spin-polarised): from 20 s (bands at 47 k-points) to 31 s (bands at 46 k-points) on 16 vCPUs, summing to 76 s.", "Together these used 3.3 vCPU-hours."]}}